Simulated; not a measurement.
{"formula": "La6FeBi2", "space_group": "Fm-3m", "property": "plasma frequency and Fermi velocity", "method": {"name": "r²SCAN+rVV10", "program": "The DFT code and BoltzTraP2 26.3.1", "known_error": "In our tests on 28 metals, its plasma frequencies missed the measured ones by 13% in the median and were mostly too high, most of all in the magnets Fe and FeSn, at 1.7 and 2.6 times the measured."}, "notes": ["BoltzTraP2 interpolated the bands from 84 irreducible k-points. The sums over the Fermi surface are at 300 K, without spin–orbit coupling. The plasma frequency is Drude's, unscreened. All electrons are taken to have one mean free path λ, which isn't calculated. Correlations that make electrons heavier are left out.", "The remaining notes are on the crystal's structure and ground state.", "r²SCAN puts the magnetic metals Cr, Fe and Co too low in energy beside many of their compounds, so one that has been made can seem unstable, most of all where that element is among its competing phases."], "caution": "The crystal's structure or ground state is in some doubt; see the notes after the results.", "values": {"plasma_frequency_eV": 2.88, "rms_fermi_velocity_1e5_m_per_s": 4.1, "resistivity_times_mean_free_path_1e-16_ohm_m2": 25.7}, "structure": {"cell": {"a": 10.33}, "sites": [["La", "24e", 0.2516, 0, 0], ["Fe", "4a", 0, 0, 0], ["Bi", "8c", 0.25, 0.25, 0.25]], "relaxed_in": "r²SCAN+rVV10", "starting_structure": "a calculated one from the Alexandria database"}, "ground_state": {"method": "r²SCAN+rVV10", "program": "dft", "energy_above_hull_meV_per_atom": 94, "magnetic_order": "none"}, "notes_on_the_results": {"notes": ["On their own k-mesh, these sums have 0.58 states per eV and atom at the Fermi level.", "The remaining notes are on the crystal's structure and ground state.", "Another structure of this formula, one built by analogy in space group Amm2, lies 10 meV per atom below the crystal."]}, "run_times": {"this_property": ["r²SCAN+rVV10 single point with band energies, 2 runs (9 atoms, 6×6×6 k-mesh): 15 s (bands at 20 k-points) and 19 s (bands at 35 k-points) on 4 vCPUs (AMD EPYC).", "r²SCAN+rVV10 single point with band energies, 3 runs (9 atoms, 6×6×6 k-mesh): from 11 s (bands at 84 k-points) to 22 s (bands at 320 k-points) on 16 vCPUs (AMD EPYC), summing to 52 s.", "BoltzTraP2, band interpolation and Boltzmann transport, 3 runs (9 atoms): from 4 s (8 bands, 35 irreducible k-points) to 5 s (7 bands, 20 irreducible k-points) on 4 vCPUs (AMD EPYC), summing to 13 s.", "Together these used 17 vCPU-minutes."]}}